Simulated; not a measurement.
{"formula": "HgGeS3", "space_group": "P-1", "property": "effective masses", "method": {"name": "r²SCAN+rVV10 without spin–orbit coupling or phonons, as the bare bands' conductivity masses, averaged over each edge's carriers at 300 K", "program": "The DFT code and BoltzTraP2 26.3.1", "known_error": "In our tests against HSE06 with spin–orbit coupling, r²SCAN's mean masses were 8% off for the electrons of 12 semiconductors and 13% off for the holes of nine, which were mostly too light."}, "notes": ["A carrier's mass is the harmonic mean over directions.", "The distance to the next band is the least at one k-point, among the states within 0.1 eV of the edge.", "Coordinates of k are in the reciprocal axes of the conventional cell.", "The remaining notes are on the crystal's structure and ground state.", "The gap in r²SCAN+rVV10 is typically 20 to 30% too narrow, by our tests."], "caution": "The crystal's structure or ground state is in some doubt; see the notes after the results.", "structure": {"cell": {"a": 6.541, "b": 6.245, "c": 7.112, "alpha": 88.25, "beta": 91.54, "gamma": 55.14}, "sites": [["Hg", "2i", 0.3002, -0.1598, 0.165], ["Ge", "2i", 0.1013, 0.3288, 0.6798], ["S", "2i", 0.1117, 0.9733, 0.742], ["S", "2i", 0.2794, 0.3103, 0.4079], ["S", "2i", 0.2836, 0.3798, 0.9245]], "relaxed_in": "r²SCAN+rVV10", "starting_structure": "a calculated one from the Alexandria database"}, "values": {"electron_mass_mₑ": 0.81, "electron_masses_by_direction_mₑ": {"at 7° from [1−11]": 0.48, "at 26° from [10−1]": 0.77, "at 12° from b": 3.1}, "electron_density_of_states_mass_mₑ": 1.6, "effective_density_of_conduction_states_at_300_K_per_cm3": 5.3e+19, "conduction_bottom_at": "near k = (−0.32, 0.28, 0.1)", "distance_to_the_next_conduction_band_eV": 0.42, "hole_mass_mₑ": 2.0, "hole_masses_by_direction_mₑ": {"at 16° from c": 1.2, "at 18° from [11−1]": 2.0, "at 20° from the normal to the bc plane": 6.7}, "hole_density_of_states_mass_mₑ": 3.5, "effective_density_of_valence_states_at_300_K_per_cm3": 1.7e+20, "valence_top_at": "near k = (0.61, 0.23, −0.03)", "distance_to_the_next_valence_band_eV": 0.15}, "ground_state": {"method": "r²SCAN+rVV10", "program": "dft", "energy_above_hull_meV_per_atom": 15, "magnetic_order": "none"}, "notes_on_the_results": {"notes": ["The remaining notes are on the crystal's structure and ground state.", "The crystal's relaxation moved far from the starting structure."]}, "run_times": {"this_property": ["r²SCAN+rVV10 single point with band energies, 5 runs (10 atoms, 48 k-points): from 8 s (bands at 127 k-points) to 23 s (bands at 320 k-points) on 16 vCPUs (Intel Xeon), summing to 67 s.", "r²SCAN+rVV10 single point with band energies (10 atoms, 48 k-points, bands at 2 k-points): 12 s on 4 vCPUs (Intel Xeon).", "BoltzTraP2, band interpolation and Boltzmann transport (10 atoms, 5 bands, 618 irreducible k-points): 9 s on 4 vCPUs (Intel Xeon).", "Together these used 19 vCPU-minutes."]}}